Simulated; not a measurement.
{"formula": "Mn2Al3Si3O11(OH)3", "space_group": "P2_1/m", "property": "cell", "units": {"volume": "Å³ per atom", "a": "Å", "b": "Å", "c": "Å", "β": "degrees"}, "notes": ["A calculated cell leaves out zero-point and thermal expansion, unless its method names them.", "The starting structure is a measured one from the Crystallography Open Database, with 50 atoms in the primitive cell.", "This is ideal sursassite. The mineral also holds some Ca, Mg and Fe.", "The ground states with a U are in r²SCAN+U (U = 1.7 eV on Mn) and PBE+U (U = 3.9 eV on Mn).", "Each ground state has the lowest of a few collinear magnetic orders, which needn't be the real crystal's.", "A method without structure_from relaxed the crystal itself. Its time sums all of its runs on this crystal, with any search of magnetic orders. A method with structure_from starts from that ground state, whose runs its time leaves out, and so does one with relaxed_again_from, which then relaxes the crystal by its own method. Runs on elements and free atoms, which many crystals share, are mostly left out too. Machines differ, so like runs' times can differ severalfold. K-points are counted before symmetry."], "caution": "Some of these results are doubtful; see the notes after them.", "calculated": {"the local density approximation": [{"method": "LDA", "program": "our DFT code", "values": {"volume": 8.72, "a": 8.539, "b": 5.686, "c": 9.507, "β": 109.13}, "magnetic_order": "antiferromagnetic", "vCPU_hours": 3.9, "longest_run": "Our DFT code, LDA single point with band energies (100 atoms, 48 k-points, bands at 28 k-points, spin-polarised): 3.4 min on 16 vCPUs (Intel Xeon)"}], "GGAs": [{"method": "AM05", "program": "VASP 6.6.1", "values": {"volume": 9.12, "a": 8.679, "b": 5.763, "c": 9.664, "β": 109.42}, "magnetic_order": "antiferromagnetic"}, {"method": "BLYP", "program": "our DFT code", "values": {"volume": 9.64, "a": 8.848, "b": 5.858, "c": 9.879, "β": 109.69}, "magnetic_order": "antiferromagnetic", "vCPU_hours": 3.7, "longest_run": "Our DFT code, BLYP single point with band energies (100 atoms, 48 k-points, bands at 80 k-points, spin-polarised): 2.8 min on 16 vCPUs (Intel Xeon)"}, {"method": "PBE", "program": "our DFT code", "values": {"volume": 9.38, "a": 8.762, "b": 5.811, "c": 9.774, "β": 109.48}, "magnetic_order": "antiferromagnetic", "vCPU_hours": 4.6, "longest_run": "Our DFT code, PBE single point with band energies (100 atoms, 48 k-points, bands at 80 k-points, spin-polarised): 3.3 min on 16 vCPUs (Intel Xeon)"}, {"method": "PBEsol", "program": "our DFT code", "values": {"volume": 9.05, "a": 8.646, "b": 5.751, "c": 9.639, "β": 109.29}, "magnetic_order": "antiferromagnetic", "vCPU_hours": 5.0, "longest_run": "Our DFT code, PBEsol single point with band energies (100 atoms, 48 k-points, bands at 80 k-points, spin-polarised): 7.2 min on 16 vCPUs (Intel Xeon)"}, {"method": "revPBE", "program": "our DFT code", "values": {"volume": 9.62, "a": 8.846, "b": 5.855, "c": 9.865, "β": 109.67}, "magnetic_order": "antiferromagnetic", "vCPU_hours": 4.9, "longest_run": "Our DFT code, revPBE single point with band energies (100 atoms, 48 k-points, bands at 53 k-points, spin-polarised): 3.4 min on 16 vCPUs (Intel Xeon)"}, {"method": "RPBE", "program": "our DFT code", "values": {"volume": 9.7, "a": 8.872, "b": 5.87, "c": 9.897, "β": 109.72}, "magnetic_order": "antiferromagnetic", "vCPU_hours": 4.4, "longest_run": "Our DFT code, RPBE single point with band energies (100 atoms, 48 k-points, bands at 80 k-points, spin-polarised): 3.2 min on 16 vCPUs (AMD EPYC)"}, {"method": "PBEsol, at 300 K with vibrations, on the crystal relaxed again in that", "program": "Our DFT code; the learned potential PET-OMat", "relaxed_again_from": "r²SCAN+U", "calculation": "quasi-harmonic phonons", "magnetic_order_of_its_ground_state": "antiferromagnetic", "notes": ["Learned potentials only chose its wavevectors and screened its stability."], "values": {"volume": 9.14}, "details": {"volume": "and 9.04 without them"}, "vCPU_hours": 55, "longest_run": "Our DFT code, PBEsol single point (100 atoms, 30 k-points, spin-polarised): 5.7 min on 16 vCPUs (Intel Xeon)"}], "GGAs with dispersion forces": [{"method": "BEEF-vdW", "program": "VASP 6.6.1", "values": {"volume": 9.47, "a": 8.765, "b": 5.827, "c": 9.82, "β": 109.28}, "magnetic_order": "antiferromagnetic"}, {"method": "optB86b-vdW", "program": "VASP 6.6.1", "values": {"volume": 9.18, "a": 8.672, "b": 5.773, "c": 9.698, "β": 109.09}, "magnetic_order": "antiferromagnetic"}, {"method": "optB88-vdW", "program": "VASP 6.6.1", "values": {"volume": 9.24, "a": 8.691, "b": 5.784, "c": 9.726, "β": 109.1}, "magnetic_order": "antiferromagnetic"}, {"method": "PBE+D3", "program": "our DFT code", "caution": "Some of these results are doubtful; see the notes after them.", "values": {"volume": 9.15, "a": 8.669, "b": 5.768, "c": 9.683, "β": 109.18}, "magnetic_order": "antiferromagnetic", "vCPU_hours": 4.3, "longest_run": "Our DFT code, PBE+D3 single point with band energies (100 atoms, 48 k-points, bands at 80 k-points, spin-polarised): 3.6 min on 16 vCPUs (Intel Xeon)"}, {"method": "rev-vdW-DF2", "program": "VASP 6.6.1", "values": {"volume": 9.19, "a": 8.678, "b": 5.777, "c": 9.704, "β": 109.11}, "magnetic_order": "antiferromagnetic"}, {"method": "revPBE+D3", "program": "our DFT code", "caution": "Some of these results are doubtful; see the notes after them.", "values": {"volume": 9.12, "a": 8.654, "b": 5.765, "c": 9.673, "β": 109.01}, "magnetic_order": "antiferromagnetic", "vCPU_hours": 5.0, "longest_run": "Our DFT code, revPBE+D3 single point with band energies (100 atoms, 48 k-points, bands at 79 k-points, spin-polarised): 3.7 min on 16 vCPUs (Intel Xeon)"}, {"method": "rVV10", "program": "VASP 6.6.1", "values": {"volume": 9.39, "a": 8.736, "b": 5.816, "c": 9.778, "β": 109.14}, "magnetic_order": "antiferromagnetic"}, {"method": "vdW-DF-cx", "program": "VASP 6.6.1", "values": {"volume": 9.12, "a": 8.657, "b": 5.764, "c": 9.673, "β": 109.09}, "magnetic_order": "antiferromagnetic"}, {"method": "vdW-DF2", "program": "VASP 6.6.1", "values": {"volume": 9.72, "a": 8.839, "b": 5.876, "c": 9.911, "β": 109.26}, "magnetic_order": "antiferromagnetic"}, {"method": "vdW-DF3-opt2", "program": "VASP 6.6.1", "values": {"volume": 9.15, "a": 8.662, "b": 5.768, "c": 9.686, "β": 109.08}, "magnetic_order": "antiferromagnetic"}], "meta-GGAs": [{"method": "LAK", "program": "VASP 6.6.1", "values": {"volume": 9.22, "a": 8.672, "b": 5.772, "c": 9.744, "β": 109.12}, "magnetic_order": "antiferromagnetic"}, {"method": "MS2", "program": "VASP 6.6.1", "values": {"volume": 9.09, "a": 8.645, "b": 5.742, "c": 9.689, "β": 109.14}, "magnetic_order": "antiferromagnetic"}, {"method": "revTPSS", "program": "VASP 6.6.1", "values": {"volume": 9.19, "a": 8.679, "b": 5.767, "c": 9.714, "β": 109.14}, "magnetic_order": "antiferromagnetic"}, {"method": "r²SCAN", "program": "our DFT code", "values": {"volume": 9.09, "a": 8.644, "b": 5.746, "c": 9.684, "β": 109.17}, "magnetic_order": "antiferromagnetic", "vCPU_hours": 4.1, "longest_run": "Our DFT code, r²SCAN single point with band energies (100 atoms, 48 k-points, bands at 80 k-points, spin-polarised): 3.0 min on 16 vCPUs (AMD EPYC)"}, {"method": "r²SCAN", "program": "VASP 6.6.1", "values": {"volume": 9.08, "a": 8.642, "b": 5.744, "c": 9.68, "β": 109.19}, "magnetic_order": "antiferromagnetic"}, {"method": "r²SCAN+D3", "program": "our DFT code", "caution": "Some of these results are doubtful; see the notes after them.", "values": {"volume": 8.99, "a": 8.606, "b": 5.728, "c": 9.644, "β": 109.08}, "magnetic_order": "antiferromagnetic", "vCPU_hours": 4.2, "longest_run": "Our DFT code, r²SCAN+D3 single point with band energies (100 atoms, 48 k-points, bands at 80 k-points, spin-polarised): 2.5 min on 16 vCPUs (AMD EPYC)"}, {"method": "r²SCAN+D4", "program": "our DFT code", "values": {"volume": 9.01, "a": 8.614, "b": 5.731, "c": 9.653, "β": 109.1}, "magnetic_order": "antiferromagnetic", "vCPU_hours": 4.7, "longest_run": "Our DFT code, r²SCAN+D4 single point with band energies (100 atoms, 48 k-points, bands at 25 k-points, spin-polarised): 3.8 min on 16 vCPUs (Intel Xeon)"}, {"method": "r²SCAN+rVV10", "program": "our DFT code", "values": {"volume": 9.0, "a": 8.611, "b": 5.732, "c": 9.651, "β": 109.06}, "magnetic_order": "antiferromagnetic", "vCPU_hours": 7.7, "longest_run": "Our DFT code, r²SCAN+rVV10 single point with band energies (100 atoms, 48 k-points, bands at 80 k-points, spin-polarised): 14 min on 16 vCPUs (Intel Xeon)"}, {"method": "SCAN", "program": "VASP 6.6.1", "values": {"volume": 9.02, "a": 8.625, "b": 5.733, "c": 9.657, "β": 109.17}, "magnetic_order": "antiferromagnetic"}], "functionals with a Hubbard U": [{"method": "PBE+U", "program": "our DFT code", "values": {"volume": 9.45, "a": 8.774, "b": 5.828, "c": 9.799, "β": 109.44}, "magnetic_order": "antiferromagnetic", "vCPU_hours": 4.3, "longest_run": "Our DFT code, PBE+U single point with band energies (50 atoms, 96 k-points, bands at 20 k-points, spin-polarised): 2.2 min on 16 vCPUs (Intel Xeon)"}, {"method": "r²SCAN+U", "program": "our DFT code", "values": {"volume": 9.11, "a": 8.65, "b": 5.753, "c": 9.694, "β": 109.17}, "magnetic_order": "antiferromagnetic", "vCPU_hours": 4.0, "longest_run": "Our DFT code, r²SCAN+U single point (50 atoms, 96 k-points, spin-polarised): 2.0 min on 16 vCPUs (Intel Xeon)"}, {"method": "r²SCAN+U, at 300 K with vibrations", "program": "Our DFT code; the learned potential PET-OMat", "structure_from": "r²SCAN+U", "calculation": "quasi-harmonic phonons", "magnetic_order_of_its_ground_state": "antiferromagnetic", "notes": ["Learned potentials only chose its wavevectors and screened its stability."], "values": {"volume": 9.22}, "details": {"volume": "and 9.11 without them"}, "vCPU_hours": 51, "longest_run": "Our DFT code, r²SCAN+U single point (100 atoms, 12 k-points, spin-polarised): 3.5 min on 16 vCPUs (Intel Xeon)"}], "hybrid functionals": [{"method": "B3LYP", "program": "our DFT code", "values": {"volume": 9.33, "a": 8.738, "b": 5.794, "c": 9.778, "β": 109.46}, "magnetic_order": "antiferromagnetic", "vCPU_hours": 11, "longest_run": "Our DFT code, B3LYP relaxation (50 atoms, 8 k-points, spin-polarised, 6 steps): 8.0 min on 16 vCPUs (Intel Xeon)"}, {"method": "HSE06", "program": "our DFT code", "values": {"volume": 9.12, "a": 8.664, "b": 5.753, "c": 9.69, "β": 109.32}, "magnetic_order": "antiferromagnetic", "vCPU_hours": 9.2, "longest_run": "Our DFT code, HSE06 single point (50 atoms, 8 k-points, spin-polarised): 5.6 min on 16 vCPUs (Intel Xeon)"}, {"method": "HSE06+D3", "program": "our DFT code", "caution": "Some of these results are doubtful; see the notes after them.", "values": {"volume": 8.88, "a": 8.575, "b": 5.71, "c": 9.599, "β": 109.08}, "magnetic_order": "antiferromagnetic", "vCPU_hours": 12, "longest_run": "Our DFT code, HSE06+D3 single point (50 atoms, 12 k-points, spin-polarised): 7.4 min on 16 vCPUs (Intel Xeon)"}, {"method": "HSEsol", "program": "our DFT code", "values": {"volume": 8.89, "a": 8.585, "b": 5.712, "c": 9.597, "β": 109.19}, "magnetic_order": "antiferromagnetic", "vCPU_hours": 23, "longest_run": "Our DFT code, HSEsol relaxation (50 atoms, 8 k-points, spin-polarised, 6 steps): 19 min on 16 vCPUs (Intel Xeon)"}, {"method": "PBE0", "program": "our DFT code", "values": {"volume": 9.11, "a": 8.662, "b": 5.751, "c": 9.689, "β": 109.3}, "magnetic_order": "antiferromagnetic", "vCPU_hours": 7.4, "longest_run": "Our DFT code, PBE0 single point (50 atoms, 8 k-points, spin-polarised): 4.3 min on 16 vCPUs (Intel Xeon)"}, {"method": "r²SCAN0", "program": "our DFT code", "values": {"volume": 8.95, "a": 8.595, "b": 5.716, "c": 9.64, "β": 109.12}, "magnetic_order": "antiferromagnetic", "vCPU_hours": 18, "longest_run": "Our DFT code, r²SCAN0 relaxation (50 atoms, 8 k-points, spin-polarised, 6 steps): 18 min on 16 vCPUs (Intel Xeon)"}, {"method": "r²SCANh", "program": "our DFT code", "values": {"volume": 9.03, "a": 8.624, "b": 5.734, "c": 9.662, "β": 109.16}, "magnetic_order": "antiferromagnetic", "vCPU_hours": 13, "longest_run": "Our DFT code, r²SCANh relaxation (50 atoms, 8 k-points, spin-polarised, 5 steps): 12 min on 16 vCPUs (Intel Xeon)"}]}, "without_a_value": [{"methods": ["OFR2 in VASP"], "why": "Our set-up doesn't run it."}, {"methods": ["AFQMC on the volume"], "why": "Our set-up doesn't run it: As it's set up here, AFQMC walks closed shells at one k-point, so it takes only an insulator without moments, and this crystal isn't one."}], "notes_on_the_results": {"notes_on_several_methods": [{"methods": ["PBE+D3", "revPBE+D3", "r²SCAN+D3", "HSE06+D3"], "note": "D3's coefficients change steeply with this crystal's size, which may have given it a false cell, energy, modulus or magnetic order."}]}}